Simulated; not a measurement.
{"formula": "Na4Np3ZrS8", "space_group": "R-3m", "property": "relaxed structure and formation energy", "method": {"name": "r²SCAN", "program": "dft", "known_error": "On compounds of Pa to Cm in our tests, with or without rVV10, it missed over 50 measured formation enthalpies by 0.07 to 0.08 eV per atom and 147 volumes by 2.2% on average."}, "notes": ["A learned potential took the relaxation's first steps, and DFT finished it. No distortion of lower symmetry was looked for, except any that an order of spins or orbitals brings, so the crystal may be unstable against one.", "The values with spin–orbit coupling rest on a further run, with no atom moved and the spins started along c. All the others leave it out. With Pa to Cm we haven't tested the coupling's effect on the formation energy against measurement, and it can differ much between functionals and between programs.", "The hull is built from a list of measured and predicted phases of these elements, in the same method. Most of those were relaxed by a learned potential and then loosely by DFT, which in a few left the potential's cell as it was.", "In our tests the cohesive energies of 22 transition metals missed by 0.4 eV per atom on average, and a compound carries its elements' errors in proportion.", "In our tests the cohesive energies of Th to Cm missed by up to 1 eV per atom.", "The states at the Fermi level are averaged over about 0.1 eV.", "A label such as Na1 counts that element's sites, in the structure's order.", "The formation energy is relative to bcc Na, α-Np, ω-Zr (lower in r²SCAN than its usual form) and orthorhombic S₈.", "Our list of phases has no other structure of this formula, so none was compared.", "A partly filled 5f shell has several states in r²SCAN, and a calculation can end in one that is up to 0.1 eV per atom above the lowest, with another gap and another ranking of the magnetic orders. In our tests, r²SCAN's volumes for metals with moments on uranium, plutonium or americium ran from 6% too small to 15% too large.", "The moments on neptunium are the spins alone, without the orbital moment, which opposes the spin and is usually as large or larger. The real moments on neptunium, and their order, may be quite different, and in many such metals they vanish.", "Neptunium has no stable isotope, so this crystal is radioactive.", "DFT can miss strong correlation in the 5f bands of neptunium, so the real states at the Fermi level may be quite different.", "r²SCAN can give a metal moments that are too large, or that the real one lacks, and can choose the wrong order."], "caution": "Some of these results are doubtful; see the notes after them.", "structure": {"cell": {"a": 7.99, "c": 19.908}, "sites": [["Na", "3a", 0, 0, 0], ["Na", "9e", 0.5, 0, 0], ["Np", "9d", 0.5, 0, 0.5], ["Zr", "3b", 0, 0, 0.5], ["S", "6c", 0, 0, 0.2457], ["S", "18h", 0.158, 0.842, 0.5762]], "relaxed_in": "r²SCAN", "before_relaxation": {"source": "a calculated one from the Alexandria database", "space_group": "R-3m", "cell": {"a": 7.857, "c": 20.131}, "sites": [["Na", "3a", 0, 0, 0], ["Na", "9e", 0.5, 0, 0], ["Np", "9d", 0.5, 0, 0.5], ["Zr", "3b", 0, 0, 0.5], ["S", "6c", 0, 0, 0.2436], ["S", "18h", 0.1608, 0.8392, 0.5753]]}}, "values": {"formation_energy_eV_per_atom": -1.861, "energy_above_hull_meV_per_atom": 23, "cohesive_energy_eV_per_atom": 4.78, "band_gap_eV": 0.0, "states_at_fermi_level_per_eV_per_atom": 0.17, "unenhanced_sommerfeld_coefficient_mJ_per_K2_per_mol_of_atoms": 0.4, "density_g_per_cm3": 5.21, "volume_Å3_per_atom": 22.93, "magnetic_order": "antiferromagnetic", "kind_of_order_is_decided_in_this_method": false, "net_moment_μB_per_formula_unit": 0.0, "formation_energy_with_spin_orbit_eV_per_atom": -1.827, "band_gap_with_spin_orbit_eV": 0.0, "states_at_fermi_level_with_spin_orbit_per_eV_per_atom": 0.17, "dimensions_of_bonding": 3, "is_polar": false, "nearest_neighbours_Å": {"Zr–S": 2.66, "Np–S": 2.79, "Na–S": 2.88}, "neighbours": {"Na1": "6 S at 3.02 Å [NaS₆ octahedron]", "Na2": "6 S (4 at 2.88 and 2 at 2.89 Å) [NaS₆ octahedron, angles 82 to 98°]", "Np": "6 S (2 at 2.79 and 4 at 2.81 Å) [NpS₆ octahedron, angles 83 to 97°]", "Zr": "6 S at 2.66 Å [ZrS₆ octahedron]", "S1": "3 Np at 2.79 Å and 3 Na at 2.89 Å", "S2": "1 Zr at 2.66 Å, 2 Np at 2.81 Å and 3 Na (2 at 2.88 and 1 at 3.02 Å)"}, "shortest_distances_of_other_pairs_Å": {"Na–Na": 3.99, "Np–Np": 3.99, "Np–Zr": 3.99}, "lowest_mixture_of_other_formulas": [{"formula": "NaNpS2", "space_group": "R-3m", "share_of_atoms": 0.75, "formation_energy_eV_per_atom": -1.927, "structure_is_from": "OQMD"}, {"formula": "Na2ZrS3", "space_group": "C2/m", "share_of_atoms": 0.188, "formation_energy_eV_per_atom": -1.718, "structure_is_from": "the Materials Project"}, {"formula": "ZrS", "space_group": "P-6m2", "share_of_atoms": 0.062, "formation_energy_eV_per_atom": -1.859, "structure_is_by_analogy": true}], "energy_above_that_mixture_meV_per_atom": 23}, "notes_on_the_results": {"notes": ["Through its 6 S, Na1 shares edges with 6 Na and 6 Np, and corners with 6 Zr. Through its 6 S, Na2 shares edges with 6 Na, 4 Np and 2 Zr, and corners with 6 Np. Through its 6 S, Np shares edges with 6 Na, 4 Np and 2 Zr, and corners with 6 Na. Through its 6 S, Zr shares edges with 6 Na and 6 Np, and corners with 6 Na.", "The magnetic order is undecided, since the lowest states are too close to rank with confidence.", "The Zr ions lie on a symmetry axis and, by a rough count from the net moment, may have their d level partly filled, and no run started from a Jahn–Teller distortion that alternates from ion to ion. So r²SCAN could have missed a gap that needs such a distortion, or an order of the orbitals or charges."]}, "run_times": {"relaxation_and_ground_state": ["The learned potential PET-OMat, first guess at the structure, which DFT may not use (16 atoms): 15 s on 4 vCPUs (AMD EPYC).", "r²SCAN single point, 2 runs (16 atoms, spin-polarised): 89 s (98 k-points, light settings) and 4.9 min (3×3×3 k-mesh) on 4 vCPUs (Intel Xeon).", "r²SCAN single point, 14 runs (spin-polarised): from 15 s (16 atoms, 128 k-points, light settings) to 13 min (64 atoms, 64 k-points, light settings) on 16 vCPUs, summing to 54 min.", "r²SCAN single point (32 atoms, 392 k-points, spin-polarised): 10 min on 32 vCPUs (Intel Xeon).", "r²SCAN relaxation, with its SCF unconverged (16 atoms, 5×5×5 k-mesh, spin-polarised): 53 s on 16 vCPUs (AMD EPYC).", "r²SCAN relaxation (16 atoms, 5×5×5 k-mesh, spin-polarised, 6 steps): 13 min on 16 vCPUs (Intel Xeon).", "r²SCAN single point, with its SCF unconverged (32 atoms, 392 k-points, spin-polarised): 12 min on 16 vCPUs (Intel Xeon).", "r²SCAN single point with band energies (32 atoms, 392 k-points, bands at 56 k-points, spin-polarised): 20 min on 32 vCPUs (Intel Xeon).", "r²SCAN single point with density of states (32 atoms, 32 k-points, 256-point k-mesh for the density of states, spin-polarised): 3.6 min on 16 vCPUs (AMD EPYC).", "r²SCAN+SOC single point with density of states (32 atoms, 32 k-points, 256-point k-mesh for the density of states): 69 min on 16 vCPUs (Intel Xeon).", "Together these used 58 vCPU-hours."]}}